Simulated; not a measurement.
{"formula": "AgIn3As2Se2", "space_group": "P-4m2", "property": "phonon-limited electrical resistivity", "method": {"name": "An attempt at harmonic phonons and their coupling to the electrons by linear response in r²SCAN, without spin–orbit coupling", "program": "dft", "known_error": "In our tests, several metals that have been made had an imaginary phonon in PBEsol, and of the 48 that didn't, three had one in r²SCAN."}, "notes": ["The second relaxation and the linear response have no dispersion forces.", "The remaining notes are on the crystal's structure and ground state.", "r²SCAN+rVV10 puts Cu's and Ag's filled d levels too high, so such a compound's gap is typically 0.6 to 1.1 eV too narrow, and can close."], "values": {"resistivity_300K_microohm_cm": null}, "structure": {"cell": {"a": 4.267, "c": 12.253}, "sites": [["Ag", "1a", 0, 0, 0], ["In", "1d", 0, 0, 0.5], ["In", "2f", 0.5, 0.5, 0.2507], ["As", "2g", 0, 0.5, 0.375], ["Se", "2g", 0, 0.5, 0.8741]], "relaxed_in": "r²SCAN+rVV10", "starting_structure": "a calculated one, made by putting other elements into a structure from the Materials Project or the Crystallography Open Database and relaxing it with the learned potential PET-OMat"}, "ground_state": {"method": "r²SCAN+rVV10", "program": "dft", "energy_above_hull_meV_per_atom": 11, "magnetic_order": "none"}, "notes_on_the_results": {"notes": ["No value is given. Its phonons are real at the calculated wavevectors but come out imaginary between them, as they do in a crystal that is nearly unstable, or on a mesh that is too coarse. One such is 0.4i meV, at q = (0.04, 0.04, 0) in the reciprocal axes of the cell that is given, which may be a real instability or the interpolation's fault. There were 2 runs, in which the phonons' mesh, the k-points and the Fermi surface's mesh stood for supercells of the following widths. At 12, 37 and 99 Å, some phonons came out imaginary between the calculated wavevectors. At 17, 34 and 103 Å, the run couldn't be completed. For the linear response, the crystal was first relaxed again in r²SCAN, where its volume is 1.5% larger."]}, "run_times": {"this_property": ["r²SCAN single point, 2 runs (8 atoms): 9 s (50 k-points) and 24 s (384 k-points) on 4 vCPUs (Intel Xeon).", "r²SCAN relaxation (8 atoms, 243 k-points, 6 steps): 7 s on 16 vCPUs (AMD EPYC).", "r²SCAN DFPT electron–phonon coupling with its ground state, Boltzmann resistivity and Eliashberg equations, stopped early after an imaginary phonon (8 atoms, 243 k-points, 9-point q-mesh): 34 min on 60 vCPUs (Intel Xeon).", "r²SCAN DFPT electron–phonon coupling with its ground state, Boltzmann resistivity and Eliashberg equations, stopped by an error (8 atoms, 128 k-points, 16-point q-mesh): 47 min on 60 vCPUs (Intel Xeon).", "Together these used 81 vCPU-hours."]}}